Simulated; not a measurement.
{"formula": "Hf7ZrO16", "space_group": "P1", "property": "point defect", "of": {"defect": "O vacancy", "site": ["O", "1a", 0.1861, 0.5481, 0.398]}, "method": {"name": "DD-RSH-CAM supercell at one k-point, with the atoms held where r²SCAN left them after a search in PBEsol, and corrected for its size", "program": "VASP 6.6.1, with our DFT code for the band gap and the permittivities, and pydefect 0.10.1 for the correction", "known_error": "Seven anion vacancies' levels were 0.2 eV from measured ones on average."}, "notes": ["Charges from +2 to −4 were calculated, in a supercell of 96 atoms whose images lie 10.1 Å apart. There, at one mean-value k-point, away from Γ, VASP relaxed 18 defect structures with PBEsol, and then, with r²SCAN, the best at each charge that the defect held. A relaxation stops, often at its first step in the second functional, once it is predicted to gain under 4 meV more in the first or 8 meV in the second, and that gain is counted. One that runs out of steps may have up to 50 meV left. The size correction (after Kumagai and Oba) uses a static permittivity of 20 to 24 by axis. Of three sites it is on the one that is lowest at a charge of +2, by 0.08 and 0.15 eV in PBEsol. Its other charges were started only there, and on another site its levels may differ. Of the 16 sites that O has, only three were calculated.", "The remaining notes are on the crystal's structure and ground state.", "The gap in r²SCAN is typically 20 to 30% too narrow, by our tests."], "caution": "Some of these results are doubtful; see the notes after them.", "structure": {"cell": {"a": 7.137, "b": 7.146, "c": 7.276, "alpha": 119.25, "beta": 119.16, "gamma": 90.33}, "sites": [["Hf", "1a", 0, 0, 0], ["Hf", "1a", 0.0167, 0.0165, 0.4999], ["Hf", "1a", 0.0326, 0.5323, 0.5653], ["Hf", "1a", 0.0493, 0.5493, 0.065], ["Hf", "1a", 0.4997, 0.4991, 0.0001], ["Hf", "1a", 0.5324, 0.0313, 0.5646], ["Hf", "1a", 0.5497, 0.0486, 0.0646], ["Zr", "1a", 0.5174, 0.5161, 0.5013], ["O", "1a", 0.0004, 0.8604, 0.6645], ["O", "1a", 0.1216, 0.3709, 0.7642], ["O", "1a", 0.1782, 0.928, 0.3012], ["O", "1a", 0.1861, 0.5481, 0.398], ["O", "1a", 0.3207, 0.1787, 0.1639], ["O", "1a", 0.3693, 0.7268, 0.8975], ["O", "1a", 0.389, 0.1384, 0.8005], ["O", "1a", 0.4096, 0.6602, 0.2634], ["O", "1a", 0.5011, 0.359, 0.6654], ["O", "1a", 0.6224, 0.8726, 0.7653], ["O", "1a", 0.6784, 0.4272, 0.2992], ["O", "1a", 0.6877, 0.0481, 0.3991], ["O", "1a", 0.8202, 0.6811, 0.1643], ["O", "1a", 0.8688, 0.2279, 0.8988], ["O", "1a", 0.8918, 0.6402, 0.802], ["O", "1a", 0.9104, 0.1598, 0.2646]], "relaxed_in": "r²SCAN", "starting_structure": "an ordered model of a disordered alloy, made by putting other elements into a structure from the Materials Project or the Crystallography Open Database and relaxing it with the learned potential PET-OMat"}, "values": {"host_band_gap_eV": 6.95, "stable_charges": null, "transition_levels": [{"charges": "+2/+1", "above_valence_band_eV": 4.29, "below_conduction_band_eV": 2.67}, {"charges": "+1/0", "above_valence_band_eV": 4.81, "below_conduction_band_eV": 2.14}, {"charges": "0/-2", "above_valence_band_eV": null, "below_conduction_band_eV": null}]}, "ground_state": {"method": "r²SCAN", "program": "our DFT code", "energy_above_hull_meV_per_atom": 20, "magnetic_order": "none"}, "notes_on_the_results": {"notes": ["VASP then ran DD-RSH-CAM on seven of the defect's structures and on the perfect cell, with the atoms held. Those are the states that were stable in r²SCAN or might become so, and the hybrid hasn't tested any other charge. The valence-band top is the perfect cell's highest level, moved by r²SCAN's step from its k-point to the true top, and the gap of 7.0 eV is DD-RSH-CAM's by our DFT code. These values leave out spin–orbit coupling, which narrows the ground state's gap by 0.04 eV. DD-RSH-CAM's share of exact exchange falls from 100% at short range to 21% at long range, which is the inverse of the crystal's electronic permittivity, and is half way between at 0.3 Å. Where a band edge is made of d levels whose shell isn't full, DD-RSH-CAM's gap can be far too wide: by 1 to 3 eV in the monoxides from MnO to NiO (Liu et al., 2020, J. Phys.: Condens. Matter 32, 015502). In our tests it is 0.7 eV too wide in TiO₂, whose shell is empty, and in LiCoO₂, whose cobalt has no moment, it is 6.5 eV where HSE06 gives 4.2.", "The study in r²SCAN has these doubts. At a charge of −2, but for the move of the conduction-band bottom to HSE06's, electrons are bound hardly more deeply than in the perfect crystal, if at all, and may lie on the host. So that charge isn't counted. A charge more negative than −2 would be unusual for this defect, and isn't counted. Its last electrons may be trapped on the host's atoms beside it. Whether a charge more negative than 0 is stable isn't known, since that turns on an energy that this method can't give. The hybrid ran only on its structures, so a level beside a charge of −2 and −3 isn't settled here either.", "As the Fermi level rises through the gap, the defect's charge seems to go from +2 to +1, then 0, then −2, then −3, then −4. (+2/+1) lies 4.29 eV above the valence-band top and 2.67 eV below the conduction-band bottom. (+1/0) lies 4.81 eV above the valence-band top and 2.14 eV below the conduction-band bottom. (0/−2) isn't settled, and came out 5.82 eV above the valence-band top and 1.13 eV below the conduction-band bottom. It takes more than one electron at once (negative U), and there the charge −1 lies 0.16 eV higher. (−2/−3) isn't settled, and came out 5.91 eV above the valence-band top and 1.04 eV below the conduction-band bottom. (−3/−4) isn't settled, and came out 6.01 eV above the valence-band top and 0.94 eV below the conduction-band bottom.", "Counting from the valence-band top, the study from r²SCAN's energies, in HSE06's gap of 5.9 eV, has (+2/+1) at 3.53 eV; (+1/0) at 4.05 eV; (0/−2) at 5.05 eV; (−2/−3) at 5.12 eV; (−3/−4) at 5.29 eV. That puts (+2/+1) 2.38 eV, (+1/0) 1.86 eV, (0/−2) 0.85 eV, (−2/−3) 0.79 eV and (−3/−4) 0.62 eV below HSE06's conduction-band bottom. Not all of that study's levels are settled.", "At a charge of +2, its 2 nearest Hf (at first 2.03 to 2.13 Å away) move about 0.25 Å outwards, and its nearest Zr (at first 2.16 Å away) moves about 0.2 Å outwards. At a charge of +1, with one unpaired electron and 68% of the atoms' spin on two Hf and one Zr, its 2 nearest Hf (at first 2.03 to 2.13 Å away) move about 0.1 Å outwards, and its nearest Zr (at first 2.16 Å away) moves about 0.1 Å outwards. At a charge of 0, its 2 nearest Hf (at first 2.03 to 2.13 Å away) move by under 0.05 Å on average, and its nearest Zr (at first 2.16 Å away) moves by under 0.05 Å on average. At a charge of −2, its 2 nearest Hf (at first 2.03 to 2.13 Å away) move about 0.1 Å inwards, and its nearest Zr (at first 2.16 Å away) moves about 0.45 Å inwards. At a charge of −3, with one unpaired electron and 53% of the atoms' spin on one Zr, its 2 nearest Hf (at first 2.03 to 2.13 Å away) move about 0.15 Å inwards, and its nearest Zr (at first 2.16 Å away) moves about 0.55 Å inwards."]}, "run_times": {"this_property": ["Our DFT code, r²SCAN DFPT permittivity and Born charges with their ground state (24 atoms, 48 k-points, 48-point k-mesh for the density and further k-points of its own for the field's response): 5 s on one H100 GPU.", "Our DFT code, RPA@r²SCAN dielectric matrix at one q-point with its ground state (24 atoms, 4 k-points, 1,117 empty bands, 150 eV screening cutoff): 52 s on 16 vCPUs (AMD EPYC).", "Our DFT code, DD-RSH-CAM single point (24 atoms, 3×3×3 k-mesh): 3.0 min on 16 vCPUs (AMD EPYC).", "Our DFT code, DD-RSH-CAM's screened stand-in single point with band energies (24 atoms, 3×3×3 k-mesh, bands at 3 k-points): 3.6 min on 16 vCPUs (Intel Xeon).", "Our DFT code, r²SCAN single point (24 atoms, 48 k-points): 9 s on 16 vCPUs (AMD EPYC).", "Our DFT code, HSE06 single point with band energies (24 atoms, 3×3×3 k-mesh, bands at 3 k-points): 2.9 min on 16 vCPUs (AMD EPYC).", "Our DFT code, r²SCAN single point with band energies (24 atoms, 4×4×4 k-mesh, bands at 4 k-points): 17 s on 16 vCPUs (AMD EPYC).", "Our DFT code, r²SCAN DFPT Γ-point phonons, permittivity and Born charges with their ground state (24 atoms, 48 k-points, 48-point k-mesh for the density and further k-points of its own for the field's response): 2.4 min on 16 vCPUs (AMD EPYC).", "pydefect, finite-size charge corrections, 28 runs: 2 to 3 s each on 4 vCPUs, summing to 66 s.", "Its runs, timed or not, include those on the perfect crystal, and the semilocal search for the defect's structures."]}}